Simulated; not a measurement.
{"formula": "ZnSeO4", "space_group": "Cmcm", "property": "Bader charges", "method": {"name": "r²SCAN, with Bader's analysis of the density", "program": "our DFT code", "known_error": "In our tests on over 100 crystals, our DFT code's and VASP's mean charges of an element differed by 0.01 e in the median, and by about 0.3 e at most, in perchlorates, where our DFT code's match a calculation with all the electrons."}, "notes": ["A Bader charge is not an oxidation state: in a salt it's usually smaller, and in an alloy it also counts how the atoms share the space.", "Our own script averages the atoms' charges, and gives any maximum of the density on a bond between two like atoms of a non-metal or metalloid to those atoms.", "The remaining notes are on the crystal's structure and ground state.", "The gap in r²SCAN is typically 20 to 30% too narrow, by our tests."], "values": {"mean_charges_e": {"Zn": 1.47, "Se": 2.99, "O": -1.12}, "mean_basin_volumes_Å3": {"Zn": 8.8, "Se": 8.2, "O": 14.0}}, "structure": {"cell": {"a": 5.482, "b": 8.143, "c": 6.526}, "sites": [["Zn", "4a", 0, 0, 0], ["Se", "4c", 0, 0.3509, 0.25], ["O", "8f", 0, 0.2437, 0.0391], ["O", "8g", 0.2456, 0.4723, 0.25]], "relaxed_in": "r²SCAN", "starting_structure": "a calculated one from the Open Quantum Materials Database"}, "ground_state": {"method": "r²SCAN", "program": "our DFT code", "energy_above_hull_meV_per_atom": 0, "magnetic_order": "none"}, "run_times": {"this_property": ["Our DFT code, r²SCAN single point with Bader charges (12 atoms, 320 k-points): 19 s on 4 vCPUs (AMD EPYC)."]}}